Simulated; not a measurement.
{"formula": "Rh3Ir", "space_group": "I4/mmm", "property": "orbital make-up of the electronic states", "method": {"name": "r²SCAN, with Löwdin's projections of the states", "program": "our DFT code", "known_error": "In our tests on 61 crystals, our DFT code and VASP agreed within 0.05 eV on a centre and 1 point on a share nine times in ten, but another choice of orbitals often changes a share by 10 to 60% of itself, and typically moves a centre by 0.1 eV, or by 0.3 for an early metal's d and 0.7 for a metal's p."}, "notes": ["Our DFT code projects the states on free atoms' orbitals, made orthogonal by Löwdin's method, and our own script averages over energy, so counts and shares are approximate.", "A shell's centre is the mean energy of the middle 80% of its filled states, over all its element's atoms, and its marks are the means around their 10% and 90% points. Its count includes its share of the bonds, so a formally empty shell has one too.", "Energies are from the Fermi level, and states are counted down to −12 eV. A shell may have gaps between its marks, so its centre is a mean and needn't be a level. Weight in a distant band can pull a mark far out, and the centre too.", "Densities of states are of both spins, and are converged to about 5%, except beside narrow peaks and in dips. Those at the Fermi level are averaged over about 0.1 eV, so beside a steep edge they take in its tail.", "The rest of the states lies in shells that aren't named, such as most elements' outer s, or in no orbital, as between the atoms. Most metals' empty p shells aren't projected on, so their neighbours' counts and shares take in part of that weight.", "These states are calculated without spin–orbit coupling, which would split Ir 5d."], "structure": {"cell": {"a": 3.809, "c": 7.622}, "sites": [["Rh", "2a", 0, 0, 0], ["Rh", "4d", 0, 0.5, 0.25], ["Ir", "2b", 0, 0, 0.5]], "relaxed_in": "r²SCAN", "starting_structure": "a calculated one from the Materials Project"}, "values": {"filled_shells": {"Rh 4d": {"electrons_per_atom": 8.1, "centre_eV": -3.24, "lower_mark_eV": -5.9, "upper_mark_eV": -0.8}, "Ir 5d": {"electrons_per_atom": 7.8, "centre_eV": -3.61, "lower_mark_eV": -6.0, "upper_mark_eV": -0.8}}, "states_at_the_fermi_level_per_eV_per_atom": 1.1, "mean_states_per_eV_per_atom_in_ranges_from_the_fermi_level": {"−1.5 to 0 eV": 1.17, "−0.3 to 0 eV": 1.12, "0 to 0.3 eV": 1.16, "0 to 1.5 eV": 1.08}, "shares_at_the_fermi_level_percent": {"Rh 4d": 75, "Ir 5d": 20, "the rest": 5}, "states_at_the_fermi_level_per_eV_per_atom_of_its_element": {"Rh 4d": 1.11, "Ir 5d": 0.87}}, "ground_state": {"method": "r²SCAN", "program": "our DFT code", "energy_above_hull_meV_per_atom": 3, "magnetic_order": "none"}, "notes_on_the_results": {"notes": ["Within 1.5 eV of the Fermi level the density of states, per eV and atom and averaged over about 0.1 eV, is highest (1.82) at +0.60 eV. Within 1.5 eV of the Fermi level it is lowest (0.26) at the upper end of that range."]}, "run_times": {"this_property": ["Our DFT code, r²SCAN single point with density of states (4 atoms, 10×10×10 k-mesh, 19×19×19 k-mesh for the density of states): 21 s on 4 vCPUs (AMD EPYC)."]}}